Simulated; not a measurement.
{"material": "Mo₃Ge on AlN(10-10)", "family": "contacts to nitride semiconductors", "design": {"semiconductor": "AlN", "face": "(10-10)", "contact": "Mo3Ge"}, "name": "Mo₃Ge on AlN(10-10)", "semiconductor": "AlN", "semiconductor_face": "(10-10)", "contact": "Mo3Ge", "contact_structure": "A15", "contact_space_group": "Pm-3n", "spin": "none, so any magnetic order is left out", "terminating_element": null, "segregated_element": null, "method": "Periodic cells of alternating semiconductor and contact, each with two interfaces and its own orientation of the contact, which takes the strain. The learned potential PET-MAD chose each cell's endings and arrangement. Our DFT code then relaxed all but the semiconductor's middle in r²SCAN (PAW, 480 eV). A barrier joins r²SCAN's Fermi level to the bulk's HSE06 band edges through the electrostatic potential in that middle, with spin–orbit coupling in the valence edge. It and the interface energy are means of the cell's two interfaces. The interface energy is against the bulk semiconductor and the strained contact, whose strain energy is the learned potential's, at the chemical potentials given, which are in the middle of any range that is left free, and against the pure element for any added atoms. That with no reservoir has each cell at the potentials that favour it least, of those that the two crystals allow. A relaxation has settled once its forces are under 0.12 eV/Å and the next step promises under 0.03 eV, or once they are under 0.35 eV/Å and two steps have gained under 0.03 eV.", "check_against_measurements": {"summary": "This method failed its comparison with measurements on such contacts. Against published electron barriers of 13 contacts on GaN and AlN, it was 1.16 eV off (root mean square), though studies of n-type and p-type layers differ by more than that among themselves. Within one study, the difference between two contacts was 1.00 eV off, which is worse than the 0.42 eV of predicting none. AlGaN₂, BN, most compounds and interface energies are unchecked. That comparison came before the search was made to favour stoichiometric faces, and a rerun of most of its cases was still worse than predicting none. The calculated gaps of GaN and AlN are 3.15 and 5.61 eV, against a measured 3.43 (Liu et al., MRS Proceedings) and 6.02 (Physical Review B 82, 075208, 2010). So these values are this method's, and aren't known to be a real contact's.", "properties": {}}, "notes": ["with one cell, the barrier is that of the arrangement found, and another search could give a different one", "every interface is clean and at 0 K; the search lets the outer 3 to 4 Å of each crystal mix, which for a reactive metal can take up most or all of the contact, as that may be only 11 Å thick", "the search is short and can miss the lowest arrangement, and the barriers have no image lowering or band bending", "the k-mesh is shifted to leave out the zone's centre, so states at a band's very edge aren't sampled; a negative barrier means that the Fermi level lies in the band, and its size is rough", "VASP supplied the band edges' small steps from the k-mesh to the true extrema, and the spin–orbit shift", "in choosing the cells, any more or less N than a stoichiometric face has was priced at whichever end of the semiconductor's range of chemical potentials favours it least"], "electron_barrier_eV": 2.54, "hole_barrier_eV": 3.07, "hse06_band_gap_eV": 5.61, "interface_energy_J_per_m2": 2.19, "interface_energy_with_no_reservoir_J_per_m2": 2.26, "values_are": "means over the cells", "cells_without_a_result": 0, "barrier_standard_error_eV": 0.27, "barrier_standard_error_is": "from the 0.27 eV by which such a contact's cells usually scatter", "chemical_potentials_against_the_elements_eV": {"Al": -1.63, "N": -1.63, "Mo": -0.11, "Ge": -0.32}, "cells": [{"contact_face": "(100)", "contact_strains_percent": [0.8, -5.6], "area_angstrom2": 46.3, "formula": "Al54Ge14Mo38N54", "electron_barrier_eV": 2.54, "hole_barrier_eV": 3.07, "interface_energy_J_per_m2": 2.19, "k_mesh": [6, 4, 1], "largest_force_eV_per_angstrom": 0.15, "relaxation_settled": true, "thickest_mixed_layer_angstrom": 0.0, "contact_atoms": 52, "contact_atoms_over_3.6_angstrom_from_the_semiconductors": 38, "structure_from_the_learned_potential": {"lattice_angstrom": [[0.0, 4.974, 0.0], [-9.318, 0.0, 0.0], [-3.113, -2.463, 41.388]], "species": ["Mo", "Mo", "Ge", "Mo", "Ge", "Mo", "Mo", "Mo", "Ge", "Mo", "Ge", "Mo", "Mo", "Al", "N", "N", "N", "Al", "Al", "Al", "N", "N", "Al", "Al", "N", "N", "Al", "N", "N", "Al", "Al", "N", "N", "N", "Al", "Al", "Al", "Al", "N", "Al", "N", "Al", "N", "Al", "N", "Al", "N", "Al", "N", "Al", "N", "Al", "N", "Al", "N", "Al", "N", "Al", "N", "Al", "N", "Al", "N", "Al", "N", "Al", "N", "Al", "N", "Al", "N", "Al", "N", "Al", "N", "Al", "N", "Al", "N", "Al", "N", "Al", "N", "Al", "N", "Al", "N", "Al", "N", "Al", "N", "Al", "N", "Al", "N", "Al", "N", "Al", "Al", "Al", "N", "N", "N", "Al", "Al", "N", "N", "Al", "N", "N", "Al", "Al", "N", "N", "Al", "Al", "Al", "N", "N", "N", "Al", "Mo", "Mo", "Ge", "Mo", "Ge", "Mo", "Mo", "Mo", "Ge", "Mo", "Ge", "Mo", "Mo", "Mo", "Mo", "Mo", "Mo", "Ge", "Ge", "Mo", "Mo", "Mo", "Mo", "Mo", "Mo", "Mo", "Mo", "Ge", "Ge", "Mo", "Mo", "Mo", "Mo", "Ge", "Ge", "Mo", "Mo", "Mo", "Mo"], "cartesian_positions_angstrom": [[-5.911, 1.753, -15.777], [-5.909, 4.227, -15.757], [-3.592, 2.974, -15.707], [-1.226, 1.738, -15.716], [-8.22, 2.982, -15.673], [-1.218, 4.211, -15.703], [-3.49, 0.443, -14.345], [-8.199, 0.504, -14.272], [-5.792, 0.58, -13.448], [-6.757, 3.032, -13.352], [-1.237, 0.538, -13.306], [-2.646, 2.987, -13.304], [-0.022, 2.994, -13.231], [-3.106, 5.015, -11.274], [-3.083, 3.11, -11.266], [-6.242, 3.09, -11.24], [-9.315, 3.103, -11.129], [-9.304, 4.97, -11.113], [-6.231, 4.948, -11.104], [-4.66, 2.507, -10.395], [-4.642, 0.606, -10.344], [-1.571, 0.606, -10.3], [-7.761, 2.489, -10.302], [-1.562, 2.502, -10.305], [-7.766, 0.602, -10.28], [-4.658, 3.08, -8.582], [-4.646, 4.979, -8.512], [-1.562, 3.082, -8.524], [-7.762, 3.079, -8.519], [-1.565, 4.976, -8.488], [-7.766, 4.971, -8.465], [-6.2, 0.596, -7.631], [-3.112, 0.601, -7.622], [-0.008, 0.597, -7.619], [-6.2, 2.497, -7.628], [-3.117, 2.498, -7.626], [-0.004, 2.495, -7.612], [-6.208, 0.012, -5.818], [-6.208, 3.087, -5.843], [-3.107, 0.012, -5.816], [-3.109, 3.088, -5.842], [-0.002, 0.012, -5.812], [-0.001, 3.088, -5.834], [-7.765, 2.501, -4.931], [-7.765, 0.602, -4.931], [-4.659, 2.501, -4.931], [-4.659, 0.602, -4.931], [-1.553, 2.501, -4.931], [-1.553, 0.602, -4.931], [-4.659, 0.014, -3.138], [-4.659, 3.089, -3.138], [-1.553, 0.014, -3.138], [-1.553, 3.089, -3.138], [-7.765, 0.014, -3.138], [-7.765, 3.089, -3.138], [-6.212, 2.501, -2.242], [-6.212, 0.602, -2.242], [-3.106, 2.501, -2.242], [-3.106, 0.602, -2.242], [0.0, 2.501, -2.242], [0.0, 0.602, -2.242], [-3.106, 0.014, -0.448], [-3.106, 3.089, -0.448], [0.0, 0.014, -0.448], [0.0, 3.089, -0.448], [-6.212, 0.014, -0.448], [-6.212, 3.089, -0.448], [-4.659, 2.501, 0.448], [-4.659, 0.602, 0.448], [-1.553, 2.501, 0.448], [-1.553, 0.602, 0.448], [-7.765, 2.501, 0.448], [-7.765, 0.602, 0.448], [-1.553, 0.014, 2.242], [-1.553, 3.089, 2.242], [-7.765, 0.014, 2.242], [-7.765, 3.089, 2.242], [-4.659, 0.014, 2.242], [-4.659, 3.089, 2.242], [-3.106, 2.501, 3.138], [-3.106, 0.602, 3.138], [0.0, 2.501, 3.138], [0.0, 0.602, 3.138], [-6.212, 2.501, 3.138], [-6.212, 0.602, 3.138], [0.0, 0.014, 4.931], [0.0, 3.089, 4.931], [-6.212, 0.014, 4.931], [-6.212, 3.089, 4.931], [-3.106, 0.014, 4.931], [-3.106, 3.089, 4.931], [-1.554, 2.5, 5.816], [-1.556, 0.602, 5.841], [-7.767, 2.499, 5.812], [-7.766, 0.603, 5.834], [-4.655, 2.5, 5.818], [-4.656, 0.601, 5.842], [-7.767, 4.984, 7.612], [-1.563, 4.986, 7.626], [-4.645, 4.985, 7.627], [-1.557, 3.089, 7.622], [-7.77, 3.086, 7.619], [-4.645, 3.085, 7.63], [-6.211, 2.487, 8.464], [-0.01, 2.492, 8.488], [-6.207, 0.595, 8.518], [-0.007, 0.598, 8.524], [-3.09, 2.494, 8.512], [-3.104, 0.595, 8.58], [-6.208, 3.092, 10.278], [-0.007, 4.992, 10.304], [-6.204, 4.979, 10.301], [-0.013, 3.096, 10.302], [-3.085, 3.095, 10.344], [-3.104, 4.996, 10.394], [-4.675, 2.464, 11.104], [-7.746, 2.487, 11.113], [-7.76, 0.619, 11.128], [-4.687, 0.605, 11.242], [-1.529, 0.624, 11.266], [-1.55, 2.531, 11.274], [-7.792, 0.524, 13.229], [-1.088, 0.501, 13.304], [-9.002, 3.038, 13.307], [-5.208, 0.563, 13.355], [-4.241, 3.078, 13.451], [-6.647, 3.015, 14.268], [-1.938, 2.983, 14.343], [-8.99, 1.748, 15.702], [-6.671, 0.521, 15.674], [-8.992, 4.251, 15.718], [-2.045, 0.518, 15.706], [-4.362, 1.762, 15.76], [-4.362, 4.265, 15.775], [-6.662, 3.007, 16.88], [-2.011, 3.004, 16.921], [-7.835, 0.518, 18.193], [-3.177, 0.519, 18.222], [-4.339, 3.006, 18.226], [-8.992, 3.003, 18.19], [-5.508, 0.52, 18.213], [-0.847, 0.517, 18.187], [-6.672, 3.005, 19.439], [-2.002, 3.005, 19.448], [-4.338, 1.759, 20.702], [-8.996, 1.759, 20.686], [-4.338, 4.253, 20.702], [-8.997, 4.254, 20.688], [-6.666, 0.52, 20.694], [-2.007, 0.52, 20.699], [-6.662, 3.005, 21.94], [-2.016, 3.005, 21.949], [-7.838, 0.518, 23.167], [-3.178, 0.517, 23.196], [-4.334, 3.003, 23.198], [-9.0, 3.004, 23.162], [-5.507, 0.517, 23.201], [-0.85, 0.519, 23.178], [-6.67, 3.004, 24.466], [-2.002, 3.006, 24.511]]}, "structure_relaxed_in_r2scan": {"lattice_angstrom": [[0.0, 4.974, 0.0], [-9.318, 0.0, 0.0], [-3.114, -2.511, 41.407]], "species": ["Mo", "Mo", "Ge", "Mo", "Ge", "Mo", "Mo", "Mo", "Ge", "Mo", "Ge", "Mo", "Mo", "Al", "N", "N", "N", "Al", "Al", "Al", "N", "N", "Al", "Al", "N", "N", "Al", "N", "N", "Al", "Al", "N", "N", "N", "Al", "Al", "Al", "Al", "N", "Al", "N", "Al", "N", "Al", "N", "Al", "N", "Al", "N", "Al", "N", "Al", "N", "Al", "N", "Al", "N", "Al", "N", "Al", "N", "Al", "N", "Al", "N", "Al", "N", "Al", "N", "Al", "N", "Al", "N", "Al", "N", "Al", "N", "Al", "N", "Al", "N", "Al", "N", "Al", "N", "Al", "N", "Al", "N", "Al", "N", "Al", "N", "Al", "N", "Al", "N", "Al", "Al", "Al", "N", "N", "N", "Al", "Al", "N", "N", "Al", "N", "N", "Al", "Al", "N", "N", "Al", "Al", "Al", "N", "N", "N", "Al", "Mo", "Mo", "Ge", "Mo", "Ge", "Mo", "Mo", "Mo", "Ge", "Mo", "Ge", "Mo", "Mo", "Mo", "Mo", "Mo", "Mo", "Ge", "Ge", "Mo", "Mo", "Mo", "Mo", "Mo", "Mo", "Mo", "Mo", "Ge", "Ge", "Mo", "Mo", "Mo", "Mo", "Ge", "Ge", "Mo", "Mo", "Mo", "Mo"], "cartesian_positions_angstrom": [[-5.891, 1.851, -15.75], [-5.887, 4.335, -15.739], [-3.581, 3.086, -15.669], [-1.213, 1.832, -15.73], [-8.209, 3.076, -15.663], [-1.22, 4.319, -15.699], [-3.478, 0.616, -14.305], [-8.151, 0.576, -14.326], [-5.774, 0.666, -13.407], [-6.752, 3.128, -13.332], [-1.175, 0.623, -13.323], [-2.633, 2.99, -13.264], [-0.026, 3.079, -13.231], [-3.125, 5.037, -11.315], [-3.083, 3.128, -11.246], [-6.23, 3.112, -11.2], [-9.306, 3.131, -11.087], [-9.313, 4.983, -11.112], [-6.228, 4.959, -11.099], [-4.657, 2.517, -10.389], [-4.643, 0.626, -10.326], [-1.585, 0.63, -10.31], [-7.753, 2.509, -10.307], [-1.558, 2.518, -10.316], [-7.769, 0.631, -10.278], [-4.653, 3.096, -8.558], [-4.642, 4.995, -8.527], [-1.563, 3.099, -8.512], [-7.755, 3.099, -8.501], [-1.569, 4.994, -8.516], [-7.769, 4.992, -8.486], [-6.201, 0.609, -7.626], [-3.109, 0.616, -7.616], [-0.012, 0.616, -7.619], [-6.198, 2.51, -7.632], [-3.114, 2.513, -7.629], [-0.003, 2.515, -7.624], [-6.208, 0.016, -5.833], [-6.208, 3.09, -5.828], [-3.107, 0.018, -5.831], [-3.108, 3.093, -5.825], [-0.003, 0.017, -5.83], [-0.001, 3.092, -5.822], [-7.765, 2.501, -4.931], [-7.765, 0.602, -4.931], [-4.659, 2.501, -4.931], [-4.659, 0.602, -4.931], [-1.553, 2.501, -4.931], [-1.553, 0.602, -4.931], [-4.659, 0.014, -3.138], [-4.659, 3.089, -3.138], [-1.553, 0.014, -3.138], [-1.553, 3.089, -3.138], [-7.765, 0.014, -3.138], [-7.765, 3.089, -3.138], [-6.212, 2.501, -2.242], [-6.212, 0.602, -2.242], [-3.106, 2.501, -2.242], [-3.106, 0.602, -2.242], [0.0, 2.501, -2.242], [0.0, 0.602, -2.242], [-3.106, 0.014, -0.448], [-3.106, 3.089, -0.448], [0.0, 0.014, -0.448], [0.0, 3.089, -0.448], [-6.212, 0.014, -0.448], [-6.212, 3.089, -0.448], [-4.659, 2.501, 0.448], [-4.659, 0.602, 0.448], [-1.553, 2.501, 0.448], [-1.553, 0.602, 0.448], [-7.765, 2.501, 0.448], [-7.765, 0.602, 0.448], [-1.553, 0.014, 2.242], [-1.553, 3.089, 2.242], [-7.765, 0.014, 2.242], [-7.765, 3.089, 2.242], [-4.659, 0.014, 2.242], [-4.659, 3.089, 2.242], [-3.106, 2.501, 3.138], [-3.106, 0.602, 3.138], [0.0, 2.501, 3.138], [0.0, 0.602, 3.138], [-6.212, 2.501, 3.138], [-6.212, 0.602, 3.138], [0.0, 0.014, 4.931], [0.0, 3.089, 4.931], [-6.212, 0.014, 4.931], [-6.212, 3.089, 4.931], [-3.106, 0.014, 4.931], [-3.106, 3.089, 4.931], [-1.554, 2.502, 5.827], [-1.556, 0.603, 5.83], [-7.768, 2.501, 5.827], [-7.766, 0.603, 5.825], [-4.655, 2.5, 5.83], [-4.655, 0.601, 5.832], [-7.769, 4.991, 7.624], [-1.561, 4.99, 7.63], [-4.646, 4.988, 7.633], [-1.558, 3.092, 7.616], [-7.776, 3.09, 7.619], [-4.648, 3.087, 7.626], [-6.216, 2.495, 8.485], [-0.018, 2.499, 8.515], [-6.205, 0.603, 8.503], [-0.01, 0.604, 8.513], [-3.091, 2.498, 8.526], [-3.101, 0.6, 8.56], [-6.218, 3.105, 10.277], [-0.006, 4.993, 10.316], [-6.202, 4.984, 10.308], [-0.033, 3.105, 10.309], [-3.091, 3.1, 10.325], [-3.106, 4.992, 10.39], [-4.676, 2.464, 11.1], [-7.762, 2.488, 11.114], [-7.755, 0.636, 11.086], [-4.679, 0.616, 11.199], [-1.532, 0.632, 11.244], [-1.574, 2.541, 11.316], [-7.799, 0.579, 13.229], [-1.083, 0.492, 13.264], [-8.946, 3.096, 13.324], [-5.202, 0.627, 13.334], [-4.226, 3.14, 13.408], [-6.604, 3.048, 14.324], [-1.93, 3.088, 14.306], [-8.992, 1.815, 15.699], [-6.662, 0.572, 15.662], [-8.984, 4.302, 15.73], [-2.034, 0.582, 15.669], [-4.341, 1.831, 15.738], [-4.345, 4.321, 15.75], [-6.66, 3.059, 16.863], [-1.996, 3.061, 16.892], [-7.826, 0.568, 18.202], [-3.17, 0.573, 18.208], [-4.326, 3.057, 18.204], [-8.991, 3.05, 18.188], [-5.499, 0.57, 18.222], [-0.839, 0.568, 18.195], [-6.663, 3.052, 19.443], [-2.0, 3.055, 19.462], [-4.333, 1.812, 20.708], [-8.992, 1.811, 20.698], [-4.332, 4.293, 20.707], [-8.991, 4.293, 20.699], [-6.663, 0.566, 20.712], [-2.004, 0.566, 20.695], [-6.66, 3.053, 21.945], [-2.005, 3.05, 21.964], [-7.829, 0.569, 23.199], [-3.168, 0.564, 23.205], [-4.333, 3.046, 23.219], [-8.986, 3.053, 23.202], [-5.498, 0.564, 23.212], [-0.841, 0.566, 23.184], [-6.656, 3.055, 24.515], [-2.003, 3.053, 24.543]]}}], "notes_on_the_results": {"notes": ["the search could add or remove atoms at the chemical potentials given, as if from a reservoir, and the interface energy includes what that gained; had the two crystals been their only source, with pure elements left over, the same cells would give 2.26 J/m², or less if those elements reacted in turn"]}, "run_times": ["structure search with the learned potential PET-MAD (160 atoms): 983 s on 16 vCPUs (AMD EPYC).", "r²SCAN relaxation in our DFT code (160 atoms): 375 s on 16 vCPUs (Intel Xeon).", "r²SCAN single point in our DFT code (160 atoms): 1,402 s on 16 vCPUs (Intel Xeon)."]}